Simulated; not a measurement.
{"formula": "AuSn2Se4", "space_group": "Cc", "property": "Mössbauer parameters", "of": {"nucleus": "119Sn"}, "method": {"name": "r²SCAN+rVV10", "program": "dft", "known_error": "In our tests its isomer shifts missed 27 measured ones by 0.12 mm/s on average, and its splittings were typically a quarter off, and too large for tin(II)."}, "notes": ["The parameters are for atoms at rest. Velocities are for the γ ray of 23.87 keV. The splitting has the sign of eQVzz, for the excited level's tabulated quadrupole moment Q of −132 mb (Stone, IAEA, INDC(NDS)-0833, 2021). A site's number counts its element's sites in the structure's order.", "The isomer shift is against CaSnO₃ or SnO₂, from the density at the nucleus by a straight line that is fitted to the measured shifts of 27 sites. How well it ranks similar crystals hasn't been tested.", "Spin–orbit coupling is left out, which can move the gradients at and beside Au and Sn. In our tests it moved some heavy elements' by next to nothing, and Bi's in Bi₂Se₃ by over half."], "structure": {"cell": {"a": 10.274, "b": 11.808, "c": 7.825, "beta": 131.02}, "sites": [["Au", "4a", 0, 0.1258, 0], ["Sn", "4a", 0.0725, 0.4888, 0.7292], ["Sn", "4a", 0.3451, 0.2386, 0.7743], ["Se", "4a", 0.0612, 0.2564, 0.7391], ["Se", "4a", 0.1239, 0.2708, 0.2928], ["Se", "4a", 0.3238, 0.0063, 0.7645], ["Se", "4a", 0.3324, 0.4794, 0.7101]], "relaxed_in": "r²SCAN+rVV10", "starting_structure": "a calculated one from the Alexandria database"}, "values": {"sites": {"Sn1": {"isomer_shift_mm_per_s": 2.25, "quadrupole_splitting_mm_per_s": 0.42, "Vzz_1e21_V_per_m2": -4.99, "asymmetry": 0.25, "Vzz_axis": "towards a neighbouring Se"}, "Sn2": {"isomer_shift_mm_per_s": 2.26, "quadrupole_splitting_mm_per_s": 0.42, "Vzz_1e21_V_per_m2": -5.02, "asymmetry": 0.26, "Vzz_axis": "towards a neighbouring Se"}}, "mean_isomer_shift_mm_per_s": 2.25}, "ground_state": {"method": "r²SCAN+rVV10", "program": "dft", "energy_above_hull_meV_per_atom": 91, "magnetic_order": "none"}, "notes_on_the_results": {"notes": ["By Löwdin's projections, Sn1's valence shell holds 1.49 s and 1.98 p electrons, of which the p orbital along the axis of Vzz holds 0.68 electrons, and the two across it 0.65 each on average; Sn2's valence shell holds 1.49 s and 1.98 p electrons, of which the p orbital along the axis of Vzz holds 0.68 electrons, and the two across it 0.65 each on average. These counts move charge from anions to cations, so they compare only between sites with like neighbours, and to about 0.03 electron. In our tests an imbalance of under 0.2 electron followed the gradient poorly. In a few test crystals an s electron was worth about +3.6 mm/s of shift, and a p electron −0.4.", "The remaining notes are on the crystal's structure and ground state.", "The crystal's structure is within 0.1 Å of space group I4_1md."]}, "run_times": {"this_property": ["r²SCAN+rVV10 single point with electric field gradients, 2 runs (14 atoms): 41 s (288 k-points) and 49 s (8×8×8 k-mesh) on 16 vCPUs (AMD EPYC).", "r²SCAN+rVV10 single point (14 atoms, 288 k-points): 60 s on 16 vCPUs (AMD EPYC).", "Together these used 40 vCPU-minutes."]}}